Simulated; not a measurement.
{"formula": "CsPbScI6", "space_group": "P312", "property": "orbital make-up of the electronic states", "method": {"name": "r²SCAN+rVV10, with Löwdin's projections of the states", "program": "our DFT code", "known_error": "In our tests on 61 crystals, our DFT code and VASP agreed within 0.05 eV on a centre and 1 point on a share nine times in ten, but another choice of orbitals often changes a share by 10 to 60% of itself, and typically moves a centre by 0.1 eV, or by 0.3 for an early metal's d and 0.7 for a metal's p."}, "notes": ["Our DFT code projects the states on free atoms' orbitals, made orthogonal by Löwdin's method, and our own script averages over energy, so counts and shares are approximate.", "A shell's centre is the mean energy of the middle 80% of its filled states, over all its element's atoms, and its marks are the means around their 10% and 90% points. Its count includes its share of the bonds, so a formally empty shell has one too.", "Energies are from the valence-band top, and states are counted down to −17 eV. A shell may have gaps between its marks, so its centre is a mean and needn't be a level. Weight in a distant band can pull a mark far out, and the centre too.", "The shares of the highest filled and the lowest empty state are means over any states that are degenerate with them. Those within 0.3 eV can differ, since a flatter band nearby can outweigh that state.", "The rest of the states lies in shells that aren't named, such as most elements' outer s, or in no orbital, as between the atoms. Most metals' empty p shells aren't projected on, so their neighbours' counts and shares take in part of that weight.", "The empty d shell of Cs isn't projected on, so the other atoms' shares take in part of that weight.", "The d shell of Sc is wide enough to take in part of the neighbours' states, so its weight in the filled states can be too high.", "These states are calculated without spin–orbit coupling, which would split Cs 5p, I 5p and Pb 6p.", "The remaining notes are on the crystal's structure and ground state.", "The gap of a halide in r²SCAN+rVV10 is typically 25 to 35% too narrow, by our tests.", "With spin–orbit coupling a gap in r²SCAN+rVV10 is usually too narrow, so it needn't be nearer the real one than the gap without."], "values": {"filled_shells": {"Cs 5p": {"electrons_per_atom": 6.0, "centre_eV": -7.42, "lower_mark_eV": -7.5, "upper_mark_eV": -7.3}, "Pb 6s": {"electrons_per_atom": 2.0, "centre_eV": -6.61, "lower_mark_eV": -8.5, "upper_mark_eV": -1.0}, "Pb 6p": {"electrons_per_atom": 1.6, "centre_eV": null, "lower_mark_eV": null, "upper_mark_eV": -1.0}, "Sc 3d": {"electrons_per_atom": 1.6, "centre_eV": null, "lower_mark_eV": null, "upper_mark_eV": -1.0}, "I 5p": {"electrons_per_atom": 5.4, "centre_eV": -1.34, "lower_mark_eV": -2.6, "upper_mark_eV": -0.4}}, "shares_within_0.3_eV_of_the_valence_band_top_percent": {"I 5p": 86, "Pb 6s": 12, "Sc 3d": 1, "the rest": 1}, "shares_within_0.3_eV_of_the_conduction_band_bottom_percent": {"Sc 3d": 86, "I 5p": 8, "Pb 6p": 2, "the rest": 3}, "shares_of_the_highest_filled_state_percent": {"I 5p": 87, "Pb 6s": 12, "Sc 3d": 1, "the rest": 1}, "shares_of_the_lowest_empty_state_percent": {"Sc 3d": 87, "I 5p": 6, "Pb 6p": 4, "the rest": 4}}, "structure": {"cell": {"a": 7.948, "c": 8.059}, "sites": [["Cs", "1a", 0, 0, 0], ["Pb", "1d", "1/3", "2/3", 0.5], ["Sc", "1f", "2/3", "1/3", 0.5], ["I", "6l", 0.3859, 0.0295, 0.714]], "relaxed_in": "r²SCAN+rVV10", "starting_structure": "a calculated one from the Alexandria database"}, "ground_state": {"method": "r²SCAN+rVV10", "program": "our DFT code", "energy_above_hull_meV_per_atom": 62, "magnetic_order": "none"}, "notes_on_the_results": {"notes": ["Part of Pb 6p lies far down, among the s bands, which pull its lower mark down to −11.4 eV, and can pull its centre too, which comes out at −3.12 eV, so neither is given as a value.", "Part of Sc 3d lies far down, among the s bands, which pull its lower mark down to −6.5 eV, and can pull its centre too, which comes out at −1.76 eV, so neither is given as a value.", "The highest energy at which Cs 5p holds most of the states is −7.34 eV, and the next band begins 0.15 eV above that."]}, "run_times": {"this_property": ["Our DFT code, r²SCAN+rVV10 single point with density of states (9 atoms, 48 k-points, 448-point k-mesh for the density of states): 32 s on 16 vCPUs (Intel Xeon)."]}}